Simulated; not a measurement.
{"formula": "C8H16BaN4O9S2", "space_group": "P-1", "property": "orbital make-up of the electronic states", "method": {"name": "r²SCAN+rVV10, with Löwdin's projections of the states", "program": "our DFT code", "known_error": "In our tests on 61 crystals, our DFT code and VASP agreed within 0.05 eV on a centre and 1 point on a share nine times in ten, but another choice of orbitals often changes a share by 10 to 60% of itself, and typically moves a centre by 0.1 eV, or by 0.3 for an early metal's d and 0.7 for a metal's p."}, "notes": ["Our DFT code projects the states on free atoms' orbitals, made orthogonal by Löwdin's method, and our own script averages over energy, so counts and shares are approximate.", "A shell's centre is the mean energy of the middle 80% of its filled states, over all its element's atoms, and its marks are the means around their 10% and 90% points. Its count includes its share of the bonds, so a formally empty shell has one too.", "Energies are from the valence-band top, and states are counted down to −12 eV, or −17 for Ba 5p. A shell may have gaps between its marks, so its centre is a mean and needn't be a level. Weight in a distant band can pull a mark far out, and the centre too.", "The shares of the highest filled and the lowest empty state are means over any states that are degenerate with them. Those within 0.3 eV can differ, since a flatter band nearby can outweigh that state.", "The rest of the states lies in shells that aren't named, such as most elements' outer s, or in no orbital, as between the atoms. Most metals' empty p shells aren't projected on, so their neighbours' counts and shares take in part of that weight.", "The empty d shell of Ba is projected on for the shares, and not for the counts.", "The d shell of Ba is wide enough to take in part of the neighbours' states, so its weight in the filled states can be too high.", "These states are calculated without spin–orbit coupling, which would split Ba 5p.", "The remaining notes are on the crystal's structure and ground state.", "The gap in r²SCAN+rVV10 is typically 20 to 30% too narrow, by our tests."], "caution": "Some of these results are doubtful; see the notes after them.", "structure": {"cell": {"a": 8.973, "b": 9.438, "c": 10.09, "alpha": 102.54, "beta": 98.87, "gamma": 104.69}, "sites": [["Ba", "2i", 0.1981, 0.006, 0.1336], ["C", "2i", 0.1773, 0.7171, 0.3359], ["C", "2i", 0.1994, 0.0485, 0.7829], ["C", "2i", 0.219, 0.6231, 0.5398], ["C", "2i", 0.229, 0.118, 0.5672], ["C", "2i", 0.2915, 0.6579, 0.2868], ["C", "2i", 0.3305, -0.0043, 0.7817], ["C", "2i", 0.3686, 0.5796, 0.3619], ["C", "2i", 0.4118, 0.0032, 0.6751], ["O", "2i", 0.0459, 0.2421, 0.107], ["O", "2i", 0.1384, 0.4627, 0.9617], ["O", "2i", 0.0947, 0.7832, 0.2716], ["O", "2i", 0.1173, 0.0497, 0.8735], ["O", "2i", 0.308, 0.7775, 0.0131], ["O", "2i", 0.3884, 0.3853, 0.8734], ["O", "2i", 0.4302, 0.2554, 0.0979], ["O", "2i", 0.4683, 0.0414, 0.3348], ["O", "2i", 0.471, 0.5179, 0.3238], ["N", "2i", 0.1496, 0.7006, 0.464], ["N", "2i", 0.1577, 0.1134, 0.6756], ["N", "2i", 0.3301, 0.5688, 0.488], ["N", "2i", 0.3544, 0.0641, 0.5704], ["H", "2i", 0.0065, 0.7216, 0.8208], ["H", "2i", 0.0519, 0.4013, 0.8834], ["H", "2i", 0.0901, 0.3302, 0.0734], ["H", "2i", 0.0587, 0.1505, 0.6768], ["H", "2i", 0.0569, 0.7327, 0.4956], ["H", "2i", 0.2332, 0.4485, 0.9304], ["H", "2i", 0.2298, 0.6774, 0.9829], ["H", "2i", 0.3195, 0.6722, 0.1896], ["H", "2i", 0.3088, 0.3039, 0.8027], ["H", "2i", 0.3662, 0.9424, 0.8604], ["H", "2i", 0.391, 0.5177, 0.5484], ["H", "2i", 0.4121, 0.3039, 0.0229], ["H", "2i", 0.4078, 0.0625, 0.4857], ["H", "2i", 0.4544, 0.4325, 0.8153], ["H", "2i", 0.3911, 0.7658, -0.0368], ["H", "2i", 0.4566, 0.3367, 0.1837], ["S", "2i", 0.1708, 0.5944, 0.6876], ["S", "2i", 0.1664, 0.194, 0.4405]], "relaxed_in": "r²SCAN+rVV10", "starting_structure": "a measured one from the Crystallography Open Database"}, "values": {"filled_shells": {"Ba 5p": {"electrons_per_atom": 6.0, "centre_eV": -11.4, "lower_mark_eV": -11.9, "upper_mark_eV": -10.0}, "C 2p": {"electrons_per_atom": 2.3, "centre_eV": -6.16, "lower_mark_eV": -10.5, "upper_mark_eV": -1.3}, "O 2p": {"electrons_per_atom": 4.9, "centre_eV": -4.52, "lower_mark_eV": -8.5, "upper_mark_eV": -1.9}, "N 2p": {"electrons_per_atom": 3.7, "centre_eV": -6.77, "lower_mark_eV": -11.5, "upper_mark_eV": -1.9}, "H 1s": {"electrons_per_atom": 0.4, "centre_eV": -7.74, "lower_mark_eV": -10.1, "upper_mark_eV": -5.1}, "S 3p": {"electrons_per_atom": 4.4, "centre_eV": -1.57, "lower_mark_eV": -5.2, "upper_mark_eV": -0.2}}, "shares_within_0.3_eV_of_the_valence_band_top_percent": {"S 3p": 55, "C 2p": 24, "N 2p": 10, "O 2p": 9, "the rest": 2}, "shares_within_0.3_eV_of_the_conduction_band_bottom_percent": {"C 2p": 57, "N 2p": 17, "S 3p": 13, "O 2p": 4, "Ba 5d": 2, "H 1s": 1, "the rest": 8}, "shares_of_the_highest_filled_state_percent": {"S 3p": 51, "C 2p": 26, "N 2p": 12, "O 2p": 10, "the rest": 1}, "shares_of_the_lowest_empty_state_percent": {"C 2p": 57, "N 2p": 16, "S 3p": 12, "Ba 5d": 3, "O 2p": 3, "H 1s": 1, "the rest": 7}}, "ground_state": {"method": "r²SCAN+rVV10", "program": "our DFT code", "energy_above_hull_meV_per_atom": 99, "magnetic_order": "none"}, "notes_on_the_results": {"notes": ["What a shell has below the lowest energy that is counted, as in the 2s bands of N, O and F, is left out, so its count can be short. That limit may run through a band here, so the marks and centres of C 2p, N 2p and H 1s may depend on it.", "The highest energy at which Ba 5p holds most of the states is −11.07 eV, with no empty range between that and the next filled states.", "The remaining notes are on the crystal's structure and ground state.", "The crystal's relaxation moved far from the starting structure.", "Its volume ends 6% smaller than in the measured structure from which it began. The calculation leaves out thermal and zero-point expansion."]}, "run_times": {"this_property": ["Our DFT code, r²SCAN+rVV10 single point with density of states, 2 runs (80 atoms, 3×3×3 k-mesh, 294-point k-mesh for the density of states): 5.4 to 6.4 min each on 16 vCPUs (AMD EPYC).", "Of these, the runs added for the analysis of the shells (methods run: r²SCAN+rVV10) used 1.7 vCPU-hours.", "Of these, the runs added for the analysis of the band edges (methods run: r²SCAN+rVV10) used 86 vCPU-minutes.", "A calculation may also rest on runs that weren't added for it."]}}